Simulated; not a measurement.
{"formula": "AlZrSbO6", "space_group": "P4_2nm", "property": "surface energy and band edges", "of": {"face": "(1 0 0)", "termination": "3 O, with AlZrSb at 0.91 Å beneath it as cut"}, "method": {"name": "r²SCAN on a slab, with HSE06 for the band edges that are marked so", "program": "dft", "known_error": "In our tests on ten faces, ionisation energies were on average 0.4 eV off in HSE06 and 0.8 in r²SCAN, and up to 1.1 and 1.7 too low (MgO), and seven faces' affinities 0.3 and 0.4 eV off on average, and up to 0.9 and 1.2; the surface energy is untested."}, "notes": ["The cut breaks 4.7 Al–O (1.95 Å), 4.7 Sb–O (2.00 Å) and 4.7 Zr–O (2.08 Å) bonds per nm², for the two new faces together.", "The slab is bare and stoichiometric. A learned potential (PET-OMat) chose its cut and starting positions, from which r²SCAN relaxed it, with its middle held. A reconstruction may have been missed.", "The values leave out spin–orbit coupling.", "The remaining notes are on the crystal's structure and ground state.", "The gap in r²SCAN is typically 20 to 30% too narrow, by our tests."], "values": {"surface_energy_J_per_m2": 1.39, "ionisation_energy_eV": 8.15, "electron_affinity_eV": 4.9, "ionisation_energy_hse06_eV": 8.98, "electron_affinity_hse06_eV": 4.57, "gap_at_face_eV": 3.26, "tensile_surface_stress_averaged_over_directions_N_per_m": 1.1, "outer_atoms_move_out_from_slab_middle_A": {"O": {"least": 0.03, "greatest": 0.13}}}, "structure": {"cell": {"a": 4.658, "c": 9.209}, "sites": [["Al", "2a", 0, 0, 0], ["Zr", "2a", 0, 0, 0.3315], ["Sb", "2a", 0, 0, 0.6663], ["O", "4c", 0.1839, 0.1839, 0.8373], ["O", "4c", 0.1973, 0.1973, 0.1557], ["O", "4c", 0.2049, 0.2049, 0.5073]], "relaxed_in": "r²SCAN", "starting_structure": "a calculated one from the Alexandria database", "slab": {"atoms": 90, "thickness_A": 23.3, "surface_cell": {"a": 4.66, "b": 9.21, "gamma": 90.0}}}, "ground_state": {"method": "r²SCAN", "program": "dft", "energy_above_hull_meV_per_atom": 60, "magnetic_order": "none"}, "run_times": {"this_property": ["The learned potential PET-OMat, first guess at the structure, which DFT may not use (18 atoms): 14 s on 4 vCPUs (AMD EPYC).", "The learned potential PET-OMat, screening and relaxations of candidate slabs, 4 runs (at most 128 atoms): from 1.7 min (1 face) to 5.6 min (13 faces) on 16 vCPUs, summing to 14 min.", "r²SCAN relaxation in a fixed cell, 7 runs (cell with vacuum): from 43 s (54 atoms, 8 k-points, 6 steps) to 11 min (108 atoms, 36 k-points, 7 steps) on 16 vCPUs (Intel Xeon), summing to 20 min.", "r²SCAN single point, 13 runs: from 33 s (72 atoms, 12 k-points, cell with vacuum) to 9.4 min (108 atoms, 81 k-points, cell with vacuum) on 16 vCPUs, summing to 36 min.", "r²SCAN single point, 6 runs: from 19 s (18 atoms, 60 k-points) to 71 s (72 atoms, 4 k-points, cell with vacuum) on 4 vCPUs (Intel Xeon), summing to 3.4 min.", "r²SCAN single point with band energies, 2 runs (cell with vacuum): 2.5 min (90 atoms, 15 k-points, bands at 22 k-points) and 2.8 min (108 atoms, 12 k-points, bands at 14 k-points) on 16 vCPUs (Intel Xeon).", "r²SCAN single point with band energies, 2 runs (18 atoms, bands at 1 k-point): 20 s (32 k-points) and 25 s (75 k-points) on 4 vCPUs (Intel Xeon).", "HSE06 single point with band energies (18 atoms, 32 k-points, bands at 1 k-point): 9 s on 16 vCPUs (AMD EPYC).", "HSE06 single point, 3 runs (cell with vacuum): from 88 s (72 atoms, 4 k-points) to 8.0 min (72 atoms, 8 k-points) on 16 vCPUs (Intel Xeon), summing to 11 min.", "Together these used 23 vCPU-hours.", "These runs were for 4 cuts of its faces together."]}}